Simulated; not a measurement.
{"formula": "SrLa2O4", "space_group": "Fd-3m", "property": "quasiparticle band gap", "method": {"name": "G₀W₀ from r²SCAN, without phonons or spin–orbit coupling, but for the values that name the coupling", "program": "dft", "known_error": "In our tests on 25 oxides such as SnO₂, CaO and LaAlO₃, G₀W₀ from r²SCAN missed 12 measured band gaps by 0.4 eV on average, either way, and lay 0.3 above 13 edges of absorption."}, "notes": ["r²SCAN puts the empty f levels of La among the d levels and mixes the two, which GW on fixed orbitals can't undo. Where those states form the conduction bottom, the gap can come out too wide. In our tests on eleven such crystals, a start from HSE06 gave from 0.7 eV less to 0.5 more than one from r²SCAN, and 0.2 less in the median, where in other wide gaps it gives 0.2 to 0.5 more.", "For the gap with spin–orbit coupling, each band edge is moved as the coupling moves it in r²SCAN.", "Excitons absorb light below this gap: by some tens of meV in a covalent semiconductor, by up to several tenths of an eV in an oxide, and by 1 to 4 eV where molecular ions or separate groups, such as NO₂⁻ or VO₄³⁻, hold them.", "The DFT code gives the quasiparticle levels, and our own scripts extrapolate them in plane waves and k-points and interpolate them onto a denser mesh of k-points."], "caution": "Some of these results are doubtful; see the notes after them.", "values": {"band_gap_eV": 5.54, "gap_type": "direct, or nearly so", "valence_top_at": "Γ", "conduction_bottom_at": "Γ", "least_direct_gap_eV": 5.54, "numerical_error_eV": 0.09, "quasiparticle_weight_at_valence_top": 0.76, "quasiparticle_weight_at_conduction_bottom": 0.84, "gap_between_the_same_states_in_r²SCAN_eV": 4.25, "gap_between_the_same_states_with_bare_exchange_eV": 12.4, "band_gap_with_spin_orbit_eV": 5.51, "least_direct_gap_with_spin_orbit_eV": 5.51}, "structure": {"origin_choice": 2, "cell": {"a": 10.321}, "sites": [["Sr", "8a", 0.125, 0.125, 0.125], ["La", "16d", 0.5, 0.5, 0.5], ["O", "32e", 0.264, 0.264, 0.264]], "relaxed_in": "r²SCAN", "starting_structure": "a calculated one from the Materials Project"}, "ground_state": {"method": "r²SCAN", "program": "dft", "energy_above_hull_meV_per_atom": 72, "band_gap_eV": 4.25, "magnetic_order": "none"}, "notes_on_the_results": {"notes": ["Other k-points, in another valley or along a flat band, lie so near an edge in energy that whether the gap is direct is too close to tell. Taken at face value, the valence band is about as high at L as at Γ.", "On 16 k-points, with the screening and the empty bands cut off at 100 eV, G₀W₀'s gap is an unconverged 4.96 eV. Extrapolating the mesh, from 8 and 16 points, changes that by −0.01 eV. Extrapolating the basis, by runs with harder PAW files and cutoffs of up to 260 eV on a coarser mesh, and by a remainder that is fitted to higher cutoffs in small cells, changes it by +0.58 eV. The numerical error is about ±0.09 eV, mostly from the basis.", "The remaining notes are on the crystal's structure and ground state.", "Another structure of this formula, one from the Materials Project in space group Pnma, lies 30 meV per atom below the crystal."]}, "run_times": {"this_property": ["G₀W₀@r²SCAN quasiparticle energies with their ground state, 5 runs (14 atoms): from 16 s (4 k-points, 680 bands, 100 eV screening cutoff) to 60 s (4 k-points, 1,379 bands, 165 eV screening cutoff) on 4 vCPUs (AMD EPYC), summing to 2.6 min.", "G₀W₀@r²SCAN quasiparticle energies with their ground state (14 atoms, 4 k-points, 2,673 bands, 260 eV screening cutoff): 72 s on 16 vCPUs (AMD EPYC).", "r²SCAN single point with band energies (14 atoms, 4×4×4 k-mesh, bands at 1 k-point): 10 s on 4 vCPUs (AMD EPYC).", "r²SCAN+SOC single point with band energies (14 atoms, 4×4×4 k-mesh, with a search for the band edges over many further k-points): 11 s on 16 vCPUs (AMD EPYC).", "Together these used 33 vCPU-minutes."]}}